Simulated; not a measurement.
{"formula": "Ag4TiTe4", "space_group": "I-42m", "property": "refractive index and optical absorption", "method": {"name": "r²SCAN+rVV10 by independent particles, moved to HSE06's gap, without excitons, local fields, phonons or spin–orbit coupling", "program": "dft", "known_error": "In our tests on 54 crystals with direct gaps over 1.2 eV, it missed the refractive index measured below the gap by 3% on average, while Abbe numbers were about a quarter too high, and absorption near the edge was often only half the measured."}, "notes": ["If p, d or f levels of Te form a band edge, spin–orbit coupling mixes them, which can brighten a weak or forbidden transition, though not one that parity forbids.", "The onsets share the error of HSE06's gap. In our tests on nine compounds of Cu with an early transition metal, HSE06 was usually too wide, by 0.3 eV on average, and in two such oxides of Ag it was within 0.25.", "Coordinates of k are in the reciprocal axes of the conventional cell.", "The remaining notes are on the crystal's structure and ground state.", "r²SCAN+rVV10 puts Cu's and Ag's filled d levels too high, so such a compound's gap is typically 0.6 to 1.1 eV too narrow, and can close.", "With spin–orbit coupling a gap in r²SCAN+rVV10 is usually too narrow, so it needn't be nearer the real one than the gap without."], "caution": "Some of these results are doubtful; see the notes after them.", "values": {"refractive_index_at_long_wavelengths": 3.06, "electronic_permittivity": 9.36, "refractive_index_at_589_nm": 4.36, "refractive_index_at_589_nm_by_polarisation": {"across c": 4.31, "along c": 4.46}, "birefringence_at_long_wavelengths": 0.021, "birefringence_at_589_nm": 0.144, "abbe_number": null, "onset_of_direct_absorption_at_1_per_μm_eV": 1.94, "onset_above_band_gap_eV": 0.39, "onset_of_direct_absorption_at_10_per_μm_eV": 2.07, "direct_absorption_at_589_nm_per_μm": 12, "efficiency_of_an_ideal_solar_cell_0.5_μm_thick_by_direct_absorption_percent": 19.1}, "structure": {"cell": {"a": 6.408, "c": 12.61}, "sites": [["Ag", "4c", 0, 0.5, 0], ["Ag", "4e", 0, 0, 0.2505], ["Ti", "2a", 0, 0, 0], ["Te", "8i", 0.2428, 0.2428, 0.1226]], "relaxed_in": "r²SCAN+rVV10", "starting_structure": "a calculated one, made by putting other elements into a structure from the Materials Project or the Crystallography Open Database and relaxing it with the learned potential PET-OMat"}, "ground_state": {"method": "r²SCAN+rVV10", "program": "dft", "energy_above_hull_meV_per_atom": 52, "magnetic_order": "none"}, "notes_on_the_results": {"notes": ["Every transition is moved up by 0.52 eV, which makes the least direct gap 1.84 eV, as in HSE06. The band gap in HSE06 is 1.55 eV, and without phonons nothing is absorbed between the two.", "The transition across r²SCAN+rVV10's least direct gap, at a point near k = (0.44, 0.44, 0), is weak: its Kane energy 2|p|²/m is 0.06 eV, as a mean over polarisations (0.09 across c and 0.00 along c). The first transition at that point whose mean Kane energy is 1 eV or more lies 1.84 eV higher.", "The polarisations' onsets lie close together: their spread, from where one reaches 1 per μm to where all do, is 0.02 eV.", "Up to 9 eV, the mean ε₂, smoothed by 0.1 eV, has peaks of 14 at 2.5 eV, 11 at 3.3 eV and 8.8 at 6.3 eV.", "Light of 589 nm lies above the direct gap, so the index there is the real part of a complex one, which we haven't tested and which can change fast with the wavelength. The mean index doesn't rise from 656 nm to 486, where it is 3.92 and 3.33, so it has no Abbe number.", "Sunlight (AM1.5G) offers 27.1 mA/cm² above the band gap of 1.55 eV, of which a film 500 nm thick on a mirror, with no reflection at its front, absorbs 16.7 by direct transitions. With only the radiative loss of a perfect absorber with that gap, a film's efficiency would be 19.1%.", "Spin–orbit coupling, which is left out, narrows the least direct gap by 0.12 eV, and may move the onsets by as much."]}, "run_times": {"this_property": ["HSE06 single point with band energies (9 atoms, 75 k-points, bands at 8 k-points): 39 s on 16 vCPUs (AMD EPYC).", "r²SCAN+rVV10 single point with independent-particle optics (9 atoms, 75 k-points, 128 bands, k·p interpolation between the k-points): 62 s on 4 vCPUs (AMD EPYC).", "r²SCAN+rVV10 single point with independent-particle optics (9 atoms, 75 k-points, 1 k-point for the optics, 20 empty bands): 43 s on 4 vCPUs (AMD EPYC).", "Together these used 17 vCPU-minutes."]}}